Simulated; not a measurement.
{"material": "amorphous Si₆₇Ca₁₉Al₁₄ oxide", "family": "silicate glasses and oxynitrides", "design": {"base": "Si", "second": "Al", "second_percent": 14, "third": "Ca", "third_percent": 19, "fourth": null, "fourth_percent": 0, "nitrogen": 0}, "nominal_atomic_percent": {"Al": 5.11, "Ca": 6.93, "O": 63.5, "Si": 24.45}, "method": "One cell of this glass, which learned potentials quenched from the melt and DFT then relaxed. One cell's values scatter about the glass's. Springs kept the hot anions from pairing. So fast a quench leaves more disorder than a real glass has, and the composition may really crystallise or unmix. VASP then calculated the cells in r²SCAN+rVV10 at one k-point, without spin. A cell counts as relaxed if no force is over 0.15 eV/Å. A learned potential proposes how the ions follow a strain or a field, and directions in which it slides are pinned. That can leave one cell's modulus a fifth too high. The moduli are Voigt's averages, an upper bound. Neighbours are counted within 1.32 times the cation's usual distance to its three nearest anions, and their means are over the cations. The mean bond length averages each kind of bond's median. The formation energy is from the elements' crystals and molecules, whose runs had their own cutoff and k-meshes, with no correction. The electrons' responses are plain r²SCAN's. The spectrum is of independent electrons on a finer mesh, with the empty bands raised by HSE06's shift. Tauc's line is fitted where α is 30,000 to 200,000 per cm, and no gap is given where it ends well below the cells' lowest transitions. The index is at 633 nm, from ε∞ in a finite field, with that spectrum's dispersion.", "check_against_measurements": {"summary": "Against measurements on dense films and bulk glasses of oxides and oxynitrides, this method's mean error, and its root-mean-square error in a change, were: density 1% low and 5% (45 cases); Young's modulus 18% low and 21% (29 cases); index 1% high and 3% (34 cases); dielectric constant κ 3% low and 37% (76 cases); Tauc gap 13% low and 23% (31 cases, and 1 with no value). Over amorphous materials of all sorts, they were 1% high and 2% for 50 bond lengths, and 1% high and 13% for 53 coordination numbers. No formation energy or thermal conductivity was compared.", "properties": {"density": {"bar": "met", "least_change_taken_as_resolved": "12%"}, "Young's modulus": {"bar": "missed, with an error in a change of 21% (23% among films), against a bar of 11% and 64% for predicting no change", "least_change_taken_as_resolved": "26%"}, "refractive index": {"bar": "missed, with an error in a change of 4.1% among films, against a bar of 3.5% and 19% for predicting no change", "least_change_taken_as_resolved": "7%"}, "dielectric constant κ": {"bar": "missed, with an error in a change of 37% (45% among films), against a bar of 15% and 90% for predicting no change", "least_change_taken_as_resolved": "57%"}, "Tauc gap": {"bar": "missed, with an error in a change of 23%, against a bar of 9% and 39% for predicting no change", "least_change_taken_as_resolved": "26%"}, "mean bond length": {"bar": "missed, with an error in a change of 2.7% among films, against a bar of 2% and 22% for predicting no change", "least_change_taken_as_resolved": "4%"}, "mean coordination number": {"bar": "missed, with an error in a change of 13% (15% among films), against a bar of 10% and 69% for predicting no change", "least_change_taken_as_resolved": "17%"}}}, "atoms_in_the_cell": {"Al": 6, "Ca": 7, "O": 66, "Si": 25}, "density_g_per_cm3": 2.517, "youngs_modulus_gpa": 76.595, "mean_coordination": 4.289, "mean_bond_length_angstrom": 1.838, "formation_energy_ev_per_atom": -3.075, "static_dielectric_constant": 6.032, "refractive_index": 1.548, "tauc_gap_ev": 6.625, "bulk_modulus_gpa": 51.245, "shear_modulus_gpa": 30.616, "electronic_dielectric_constant": 2.364, "hse06_gap_between_levels_at_gamma_ev": 5.367, "failures": [], "structure_from_the_learned_potential": {"cubic_cell_side_angstrom": 11.321, "positions_angstrom": {"Al": [[8.719, 6.596, 2.549], [0.64, 9.684, 5.229], [0.165, 1.217, 0.966], [1.735, 7.036, 6.069], [9.618, 4.244, 6.831], [4.38, 7.539, 1.652]], "Ca": [[3.053, 6.77, 9.099], [3.255, 10.345, 7.313], [2.718, 4.374, 3.506], [6.757, 2.957, 7.812], [8.488, 10.436, 1.271], [8.506, 10.463, 8.671], [5.845, 4.992, 11.159]], "O": [[0.24, 9.1, 9.667], [9.001, 1.943, 10.567], [8.96, 10.491, 3.791], [9.122, 5.014, 1.761], [2.291, 10.055, 11.061], [8.199, 5.064, 7.592], [4.994, 5.909, 1.839], [1.222, 7.737, 7.584], [0.267, 6.479, 9.488], [1.07, 5.942, 4.92], [0.05, 5.542, 0.56], [10.26, 0.665, 2.119], [4.029, 0.766, 6.462], [3.973, 10.102, 3.71], [7.246, 0.975, 8.866], [9.46, 7.132, 10.621], [3.219, 3.785, 1.416], [10.761, 8.482, 5.569], [5.591, 8.606, 2.304], [0.123, 2.644, 9.713], [3.745, 9.019, 9.081], [1.81, 1.596, 1.007], [7.97, 2.484, 4.196], [8.106, 9.373, 10.666], [6.006, 6.512, 6.736], [3.135, 7.652, 2.921], [0.882, 1.937, 7.347], [10.045, 4.692, 5.231], [9.688, 4.556, 10.196], [3.361, 2.581, 10.293], [4.289, 4.99, 9.531], [4.758, 5.744, 4.456], [0.32, 10.536, 3.786], [4.388, 3.008, 7.754], [5.982, 3.908, 3.185], [1.509, 11.257, 8.892], [6.907, 0.789, 0.179], [8.504, 6.98, 5.885], [5.744, 2.58, 5.621], [4.425, 1.455, 1.003], [3.788, 7.9, 0.059], [1.137, 10.776, 6.458], [10.71, 3.014, 0.826], [8.402, 9.459, 6.31], [6.042, 11.121, 2.222], [3.19, 3.131, 5.234], [7.858, 0.496, 5.806], [4.885, 10.381, 11.197], [8.557, 8.048, 1.529], [10.207, 1.246, 4.772], [11.232, 11.279, 11.1], [3.319, 6.436, 6.631], [2.088, 8.626, 5.134], [6.679, 3.172, 10.139], [8.896, 2.648, 6.716], [0.18, 4.467, 3.005], [6.525, 9.914, 4.464], [9.871, 8.032, 7.953], [10.172, 6.706, 3.518], [7.173, 6.349, 3.314], [7.161, 4.675, 5.354], [4.557, 8.185, 5.238], [10.31, 0.029, 7.93], [2.104, 4.04, 8.531], [11.038, 4.332, 7.747], [6.855, 6.911, 11.056]], "Si": [[3.72, 9.363, 10.651], [10.641, 4.533, 1.623], [10.345, 0.107, 3.62], [4.689, 6.666, 5.8], [7.911, 10.398, 5.065], [3.146, 2.425, 0.619], [3.593, 3.619, 9.065], [3.413, 8.635, 4.138], [10.488, 5.94, 10.569], [0.722, 3.239, 8.288], [9.434, 8.191, 6.382], [8.109, 7.85, 11.25], [10.967, 5.519, 4.238], [6.663, 3.363, 4.546], [5.457, 0.289, 0.761], [5.528, 9.922, 3.188], [4.145, 2.313, 6.184], [10.14, 3.056, 10.549], [7.383, 1.752, 10.254], [8.802, 1.759, 5.398], [7.465, 5.858, 6.401], [0.02, 7.873, 8.663], [5.818, 5.551, 3.175], [0.97, 10.459, 10.218], [0.487, 0.378, 7.636]]}}, "structure_relaxed_by_dft": {"cubic_cell_side_angstrom": 11.322, "positions_angstrom": {"Al": [[8.709, 6.604, 2.538], [0.646, 9.67, 5.225], [0.155, 1.218, 0.967], [1.737, 7.029, 6.062], [9.622, 4.241, 6.84], [4.37, 7.511, 1.641]], "Ca": [[3.069, 6.786, 9.109], [3.25, 10.355, 7.335], [2.664, 4.368, 3.56], [6.77, 2.94, 7.792], [8.517, 10.483, 1.267], [8.513, 10.455, 8.649], [5.934, 5.054, 11.093]], "O": [[0.233, 9.115, 9.647], [8.996, 1.958, 10.561], [8.972, 10.494, 3.8], [9.11, 5.025, 1.737], [2.265, 10.053, 11.067], [8.204, 5.056, 7.602], [5.033, 5.894, 1.793], [1.232, 7.738, 7.575], [0.29, 6.49, 9.496], [1.05, 5.936, 4.923], [0.06, 5.538, 0.571], [10.269, 0.683, 2.138], [3.987, 0.785, 6.484], [3.968, 10.087, 3.694], [7.249, 0.964, 8.862], [9.494, 7.154, 10.647], [3.155, 3.778, 1.49], [10.761, 8.476, 5.56], [5.576, 8.577, 2.306], [0.122, 2.645, 9.693], [3.742, 9.041, 9.09], [1.804, 1.575, 0.981], [7.976, 2.462, 4.21], [8.175, 9.424, 10.672], [5.999, 6.5, 6.72], [3.125, 7.622, 2.911], [0.88, 1.939, 7.323], [10.023, 4.694, 5.236], [9.705, 4.571, 10.189], [3.396, 2.605, 10.338], [4.302, 5.012, 9.544], [4.756, 5.725, 4.429], [0.332, 10.529, 3.784], [4.42, 3.012, 7.789], [6.002, 3.886, 3.177], [1.487, 11.28, 8.898], [6.892, 0.81, 0.177], [8.5, 6.965, 5.885], [5.726, 2.558, 5.619], [4.426, 1.474, 1.054], [3.777, 7.905, 0.057], [1.135, 10.754, 6.464], [10.707, 3.014, 0.814], [8.404, 9.442, 6.305], [6.057, 11.101, 2.218], [3.172, 3.195, 5.312], [7.862, 0.48, 5.821], [4.853, 10.404, 11.225], [8.532, 8.059, 1.529], [10.221, 1.236, 4.797], [11.202, 11.285, 11.102], [3.315, 6.42, 6.615], [2.082, 8.605, 5.12], [6.688, 3.184, 10.11], [8.907, 2.642, 6.733], [0.142, 4.45, 3.015], [6.527, 9.901, 4.459], [9.878, 8.006, 7.945], [10.161, 6.709, 3.509], [7.177, 6.328, 3.316], [7.148, 4.643, 5.378], [4.555, 8.166, 5.217], [10.296, 0.047, 7.891], [2.121, 4.022, 8.552], [11.059, 4.343, 7.731], [6.87, 6.989, 10.967]], "Si": [[3.703, 9.375, 10.665], [10.629, 4.527, 1.618], [10.361, 0.106, 3.634], [4.684, 6.644, 5.779], [7.913, 10.388, 5.065], [3.14, 2.434, 0.658], [3.615, 3.627, 9.095], [3.406, 8.617, 4.121], [10.511, 5.951, 10.576], [0.735, 3.239, 8.274], [9.436, 8.173, 6.375], [8.137, 7.895, 11.236], [10.945, 5.519, 4.238], [6.659, 3.337, 4.55], [5.45, 0.305, 0.779], [5.529, 9.901, 3.179], [4.133, 2.334, 6.22], [10.145, 3.063, 10.534], [7.381, 1.755, 10.246], [8.811, 1.744, 5.419], [7.462, 5.842, 6.404], [0.029, 7.875, 8.656], [5.821, 5.526, 3.152], [0.951, 10.471, 10.22], [0.482, 0.382, 7.621]]}}, "run_times": ["melt and quench on the learned potential PET-MAD-S 1.6 (with VASP's single points, to correct its pressure), 6 runs (99 to 104 atoms): 7,024 to 7,631 s each on 4 vCPUs (AMD EPYC).", "r²SCAN+rVV10 relaxation in VASP, 6 runs (99 to 104 atoms): 295 to 887 s each on 16 vCPUs (AMD EPYC, Intel Xeon).", "r²SCAN response to a field in VASP, 4 runs (99 to 104 atoms): 1,024 to 2,849 s each on 16 vCPUs (AMD EPYC, Intel Xeon).", "r²SCAN+rVV10 force constants in VASP, 4 runs (99 to 104 atoms): 738 to 905 s each on 16 vCPUs (AMD EPYC).", "r²SCAN+rVV10 elastic constants in VASP, 6 runs (99 to 104 atoms): 721 to 1,342 s each on 16 vCPUs (AMD EPYC, Intel Xeon).", "HSE06 levels in VASP, 4 runs (99 to 104 atoms): 138 to 331 s each on 16 vCPUs (AMD EPYC, Intel Xeon).", "r²SCAN optical spectrum in VASP, 4 runs (99 to 104 atoms): 390 to 1,128 s each on 16 vCPUs (AMD EPYC, Intel Xeon).", "r²SCAN response to a field in VASP (again, by damped steps, as the Born charges had missed their sum rule), 2 runs (99 to 101 atoms): 2,348 to 3,181 s each on 16 vCPUs (AMD EPYC)."]}